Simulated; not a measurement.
{"formula": "Y4ScS7", "space_group": "Cm", "property": "electric field gradients and quadrupole couplings", "method": {"name": "r²SCAN", "program": "dft", "known_error": "In our tests on 74 crystals, 83 quadrupole couplings of various elements lay typically 10% from the measured ones, and within 25% four times in five, though small ones can be far off."}, "notes": ["The gradients are for atoms at rest. Vzz is the tensor's principal value of largest size. A coupling is the size of eQVzz/h, for the isotope's tabulated quadrupole moment Q (Stone, IAEA, INDC(NDS)-0833, 2021). A site's number counts its element's sites in the structure's order."], "caution": "Some of these results are doubtful; see the notes after them.", "values": {"sites": {"Y1": {"Vzz_1e21_V_per_m2": -2.59, "asymmetry": 0.07}, "Y2": {"Vzz_1e21_V_per_m2": -1.18, "asymmetry": 0.06}, "Y3": {"Vzz_1e21_V_per_m2": 5.49, "asymmetry": 0.92}, "Y4": {"Vzz_1e21_V_per_m2": 6.24, "asymmetry": 0.74}, "Sc": {"Vzz_1e21_V_per_m2": 0.57, "asymmetry": 0.2, "Vzz_axis": "towards a neighbouring S", "isotope": "45Sc", "quadrupole_coupling_size_MHz": 3.01, "highest_NQR_line_MHz": 0.642}, "S1": {"Vzz_1e21_V_per_m2": 2.25, "asymmetry": 0.47, "isotope": "33S", "quadrupole_coupling_size_MHz": 3.77, "highest_NQR_line_MHz": 1.96}, "S2": {"Vzz_1e21_V_per_m2": -3.11, "asymmetry": 0.27, "isotope": "33S", "quadrupole_coupling_size_MHz": 5.22, "highest_NQR_line_MHz": 2.64}, "S3": {"Vzz_1e21_V_per_m2": -1.66, "asymmetry": 0.19, "isotope": "33S", "quadrupole_coupling_size_MHz": 2.78, "highest_NQR_line_MHz": 1.4}, "S4": {"Vzz_1e21_V_per_m2": -1.43, "asymmetry": 0.05, "isotope": "33S", "quadrupole_coupling_size_MHz": 2.41, "highest_NQR_line_MHz": 1.2}, "S5": {"Vzz_1e21_V_per_m2": -1.45, "asymmetry": 0.3, "isotope": "33S", "quadrupole_coupling_size_MHz": 2.43, "highest_NQR_line_MHz": 1.23}, "S6": {"Vzz_1e21_V_per_m2": -1.83, "asymmetry": 0.47, "isotope": "33S", "quadrupole_coupling_size_MHz": 3.06, "highest_NQR_line_MHz": 1.59}, "S7": {"Vzz_1e21_V_per_m2": 1.82, "asymmetry": 0.93, "isotope": "33S", "quadrupole_coupling_size_MHz": 3.05, "highest_NQR_line_MHz": 1.73}}}, "structure": {"cell": {"a": 12.637, "b": 3.774, "c": 11.493, "beta": 104.86}, "sites": [["Y", "2a", 0, 0, 0], ["Y", "2a", 0.113, 0, 0.4312], ["Y", "2a", 0.3025, 0, 0.1943], ["Y", "2a", 0.6985, 0, 0.8061], ["Sc", "2a", 0.8904, 0, 0.5804], ["S", "2a", 0.0372, 0, 0.7807], ["S", "2a", 0.2697, 0, 0.6483], ["S", "2a", 0.3393, 0, 0.9496], ["S", "2a", 0.4977, 0, 0.5102], ["S", "2a", 0.66, 0, 0.0546], ["S", "2a", 0.7462, 0, 0.3635], ["S", "2a", 0.9624, 0, 0.2188]], "relaxed_in": "r²SCAN", "starting_structure": "a calculated one from the Alexandria database"}, "ground_state": {"method": "r²SCAN", "program": "dft", "energy_above_hull_meV_per_atom": 9, "magnetic_order": "none"}, "notes_on_the_results": {"notes": ["At Y1, Y2, Y3, Y4, S1, S2, S3, S4, S5, S6 and S7, a coarser mesh of k-points may change the gradient by up to a quarter, or by 0.04 × 10²¹ V/m² where it is small.", "Where the asymmetry is near 1, Vzz's sign and axis say little.", "The remaining notes are on the crystal's structure and ground state.", "The ground state's Fermi level lies about 1.1 eV above a gap of about 1.1 eV, with 1 electron between them for every 12 atoms."]}, "run_times": {"this_property": ["r²SCAN single point with electric field gradients, 2 runs (12 atoms): 17 s (400 k-points) and 27 s (750 k-points) on 16 vCPUs (AMD EPYC)."]}}